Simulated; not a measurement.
{"material": "monolayer MoSSe (Se side down) on Mo(111)", "family": "contacts to monolayer semiconductors", "design": {"channel": "Se-down-MoSSe", "contact": "Mo", "face": "(111)"}, "system": "monolayer MoSSe (Se side down) on Mo(111)", "channel": "MoSSe (Se side down)", "contact": "Mo", "contact_structure": "bcc", "contact_face": "(111)", "method": "One unstrained sheet on a slab of the contact, relaxed in r²SCAN+rVV10 by our DFT code, with 0.1 eV of Gaussian smearing, from a structure that the learned potential PET-MAD had chosen and relaxed. The free sheet's HSE06 band edges, with spin–orbit shifts from r²SCAN in VASP, are placed by the electrostatic potential at the sheet's innermost atoms. The values are the cells' weighted mean.", "check_against_measurements": {"summary": "Against published spectra of 18 monolayers on clean conductors (such as those of Bruix et al.), hole barriers were 0.20 eV off (root mean square, and 0.64 at worst), and the change from one channel to another 0.13 eV off, while three monolayer transistors' electron barriers (Xing et al. and Liu et al.) were 0.16 to 0.63 eV under the calculated ones. The change from one contact to another is much less sure: in those spectra it was 0.23 eV off, no better than predicting no change (0.20), and in devices, mostly of thicker flakes that were calculated as one sheet, it was 0.34 eV off against 0.42, a gain that rests on one laboratory's series, with only 5 of 14 large calculated changes measured at half their size or more. One more measured contact gave no result, as its relaxation didn't settle. A later comparison, with one spectrum each of MoSSe, WSSe, PtTe₂, phosphorene, arsenene and PbI₂ (such as that of Sakano et al.), was worse: their hole barriers were 0.38 eV off (0.73 for phosphorene), and a change of channel 0.41 eV, against 0.73 for predicting none. Beyond those, only the dichalcogenides of Mo and W, PtSe₂, InSe and GaSe were compared. The other properties, the metallic compounds and most of the other contacts weren't.", "properties": {"electron barrier": {"bar": "missed, with an error of 0.23 eV in a change of contact in spectra, against 0.20 for predicting no change, though it met the bar in devices and, over all the spectra, for a change of channel", "least_change_taken_as_resolved": "0.45 eV"}, "hole barrier": {"bar": "missed, with an error of 0.23 eV in a change of contact in spectra, against 0.20 for predicting no change, though it met the bar in devices and, over all the spectra, for a change of channel", "least_change_taken_as_resolved": "0.45 eV"}}, "failed": {"a barrier's change between two contacts, against spectra": "an error in a change of 0.23 eV, against a bar of 0.40 and 0.20 for predicting no change, though it beat that against devices"}}, "limits": "This is an ideal, clean and static contact to an undoped sheet, unlike a metal that is evaporated straight onto one. The free sheet's edges are moved rigidly, which leaves out the contact's screening of the gap and the mixing of their states. Barriers read from transistors can be far lower. Only pure Fe, Co and Ni have spin, and no charge density wave is looked for, though a contact's free top layer can relax into one. The sheet can shift one thin slab's work function by up to about 0.3 eV.", "notes": ["its edges are moved with the potential at its middle, so once carriers enter a band that lies on one side, the barriers can be off by about 0.3 eV"], "caution": "Some of these results are doubtful; see the notes after them.", "definitions": "The electron barrier is the sheet's conduction edge less the Fermi level, and the hole barrier the Fermi level less its valence edge. The spacing is between the two facing planes of atoms. The work of separation parts the two without letting either relax.", "free_sheet": {"structure": "Janus 2H", "lattice_A": [3.237, 3.237], "ionisation_energy_eV": 5.588, "electron_affinity_eV": 3.641}, "values": {"electron_barrier_eV": 0.747, "hole_barrier_eV": 1.2, "work_function_of_slab_underside_eV": 4.034, "vacuum_level_change_on_adding_sheet_eV": 1.018, "rigid_work_of_separation_J_per_m2": 1.592, "spacing_between_outer_planes_A": 2.051}, "cells": [{"contact_thickness": "9 planes", "contact_strains": [-0.0079, -0.0079], "area_A2": 117.94, "weight": 0.5, "values": {"electron_barrier_eV": 0.79, "hole_barrier_eV": 1.157, "work_function_of_slab_underside_eV": 3.94, "vacuum_level_change_on_adding_sheet_eV": 1.137, "rigid_work_of_separation_J_per_m2": 1.784, "spacing_between_outer_planes_A": 1.973}, "largest_force_eV_per_A": 0.022, "structure_from_learned_potential": {"cell_A": [[-3.237, 11.212, 0.0], [-8.092, -8.409, 0.0], [0.0, 0.0, 26.346]], "symbols": ["Mo", "S", "Se", "Mo", "S", "Se", "Mo", "S", "Se", "Mo", "S", "Se", "Mo", "S", "Se", "Mo", "S", "Se", "Mo", "S", "Se", "Mo", "S", "Se", "Mo", "S", "Se", "Mo", "S", "Se", "Mo", "S", "Se", "Mo", "S", "Se", "Mo", "S", "Se", "Mo", "Mo", "Mo", "Mo", "Mo", "Mo", "Mo", "Mo", "Mo", "Mo", "Mo", "Mo", "Mo", "Mo", "Mo", "Mo", "Mo", "Mo", "Mo", "Mo", "Mo", "Mo", "Mo", "Mo", "Mo", "Mo", "Mo", "Mo", "Mo", "Mo", "Mo", "Mo", "Mo", "Mo", "Mo", "Mo", "Mo", "Mo", "Mo", "Mo", "Mo", "Mo", "Mo", "Mo", "Mo", "Mo", "Mo", "Mo", "Mo", "Mo", "Mo", "Mo", "Mo", "Mo", "Mo", "Mo", "Mo", "Mo", "Mo", "Mo", "Mo", "Mo", "Mo"], "positions_A": [[-13.404, -0.639, 17.596], [-13.419, 1.338, 18.975], [-13.415, 1.341, 15.706], [-15.134, 2.311, 17.592], [-15.019, 4.031, 19.235], [-15.1, 4.296, 15.792], [-16.626, 5.055, 17.788], [-16.671, 6.935, 19.345], [-16.687, 6.931, 16.13], [-11.715, 2.341, 17.596], [-11.826, 4.047, 19.262], [-11.754, 4.32, 15.902], [-13.422, 4.967, 17.743], [-13.462, 6.861, 19.337], [-13.405, 6.977, 16.255], [-15.096, 7.913, 17.824], [-15.106, 9.821, 19.264], [-14.901, 9.628, 15.914], [-10.178, 5.002, 17.822], [-10.085, 6.945, 19.336], [-10.206, 6.938, 16.258], [-11.797, 7.882, 17.923], [-11.842, 9.83, 19.341], [-11.779, 9.73, 16.258], [-13.506, 10.746, 17.752], [-13.518, 12.597, 19.245], [-13.254, 12.536, 15.808], [-6.931, 5.111, 17.791], [-6.857, 7.011, 19.241], [-7.036, 6.81, 15.793], [-8.457, 7.93, 17.743], [-8.463, 9.772, 19.259], [-8.736, 9.696, 15.898], [-10.117, 10.722, 17.821], [-10.172, 12.575, 19.344], [-10.174, 12.596, 16.13], [-11.829, 13.475, 17.794], [-11.778, 15.341, 19.346], [-11.762, 15.326, 16.136], [-0.066, -0.123, 14.027], [-2.55, 3.577, 13.857], [-4.249, -0.394, 14.03], [-6.213, -4.396, 13.86], [-5.159, 7.324, 14.024], [-6.936, 3.202, 13.913], [-8.805, -0.781, 13.856], [-9.047, 1.748, 13.154], [-8.318, -5.896, 13.184], [-2.082, -1.469, 13.074], [-7.143, 5.761, 13.155], [-2.796, 6.15, 13.183], [-4.62, 2.103, 13.154], [-6.453, -1.855, 13.187], [-6.704, 0.667, 12.275], [-9.248, 4.271, 12.275], [-3.006, 8.676, 12.275], [-4.855, 4.672, 12.275], [-8.554, -3.337, 12.275], [-2.312, 1.068, 12.275], [-4.161, -2.936, 12.275], [-4.393, -0.4, 11.344], [-6.936, 3.204, 11.344], [-8.785, -0.801, 11.344], [-2.543, 3.604, 11.344], [-6.242, -4.405, 11.344], [-8.092, -8.409, 11.344], [-5.086, 7.208, 11.344], [-2.081, -1.468, 10.424], [-4.624, 2.136, 10.424], [-6.473, -1.869, 10.424], [-8.323, -5.873, 10.424], [-7.167, 5.74, 10.424], [-9.016, 1.735, 10.424], [-2.774, 6.14, 10.424], [-3.006, 8.676, 9.496], [-2.312, 1.068, 9.496], [-4.161, -2.936, 9.496], [-9.248, 4.271, 9.496], [-4.855, 4.672, 9.496], [-6.704, 0.667, 9.496], [-8.554, -3.337, 9.496], [-8.785, -0.801, 8.49], [0.0, 0.0, 8.49], [-5.086, 7.208, 8.49], [-6.936, 3.204, 8.49], [-2.543, 3.604, 8.49], [-4.393, -0.4, 8.49], [-6.242, -4.405, 8.49], [-6.473, -1.869, 7.719], [-9.016, 1.735, 7.719], [-2.774, 6.14, 7.719], [-4.624, 2.136, 7.719], [-8.323, -5.873, 7.719], [-2.081, -1.468, 7.719], [-7.167, 5.74, 7.719], [-4.161, -2.936, 7.0], [-6.704, 0.667, 7.0], [-8.554, -3.337, 7.0], [-2.312, 1.068, 7.0], [-9.248, 4.271, 7.0], [-3.006, 8.676, 7.0], [-4.855, 4.672, 7.0]]}, "structure_after_dft": {"cell_A": [[-3.237, 11.212, 0.0], [-8.092, -8.409, 0.0], [0.0, 0.0, 26.346]], "symbols": ["Mo", "S", "Se", "Mo", "S", "Se", "Mo", "S", "Se", "Mo", "S", "Se", "Mo", "S", "Se", "Mo", "S", "Se", "Mo", "S", "Se", "Mo", "S", "Se", "Mo", "S", "Se", "Mo", "S", "Se", "Mo", "S", "Se", "Mo", "S", "Se", "Mo", "S", "Se", "Mo", "Mo", "Mo", "Mo", "Mo", "Mo", "Mo", "Mo", "Mo", "Mo", "Mo", "Mo", "Mo", "Mo", "Mo", "Mo", "Mo", "Mo", "Mo", "Mo", "Mo", "Mo", "Mo", "Mo", "Mo", "Mo", "Mo", "Mo", "Mo", "Mo", "Mo", "Mo", "Mo", "Mo", "Mo", "Mo", "Mo", "Mo", "Mo", "Mo", "Mo", "Mo", "Mo", "Mo", "Mo", "Mo", "Mo", "Mo", "Mo", "Mo", "Mo", "Mo", "Mo", "Mo", "Mo", "Mo", "Mo", "Mo", "Mo", "Mo", "Mo", "Mo", "Mo"], "positions_A": [[-13.379, -0.616, 17.574], [-13.412, 1.335, 18.968], [-13.411, 1.336, 15.752], [-15.118, 2.283, 17.575], [-15.016, 4.051, 19.171], [-15.086, 4.335, 15.768], [-16.622, 5.066, 17.733], [-16.677, 6.935, 19.276], [-16.681, 6.933, 16.036], [-11.738, 2.339, 17.576], [-11.829, 4.051, 19.229], [-11.772, 4.378, 15.856], [-13.402, 5.014, 17.712], [-13.48, 6.887, 19.327], [-13.384, 7.014, 16.236], [-15.093, 7.929, 17.784], [-15.087, 9.819, 19.227], [-14.83, 9.606, 15.853], [-10.19, 4.992, 17.785], [-10.092, 6.91, 19.328], [-10.252, 6.928, 16.236], [-11.792, 7.876, 17.934], [-11.806, 9.832, 19.327], [-11.743, 9.684, 16.236], [-13.465, 10.701, 17.712], [-13.492, 12.579, 19.172], [-13.212, 12.498, 15.768], [-6.944, 5.099, 17.733], [-6.869, 6.997, 19.17], [-7.08, 6.794, 15.767], [-8.511, 7.912, 17.711], [-8.463, 9.756, 19.227], [-8.776, 9.641, 15.852], [-10.097, 10.706, 17.784], [-10.165, 12.576, 19.276], [-10.165, 12.58, 16.036], [-11.812, 13.464, 17.733], [-11.772, 15.329, 19.276], [-11.77, 15.326, 16.036], [-0.047, -0.126, 14.066], [-2.549, 3.528, 13.901], [-4.258, -0.377, 14.068], [-6.173, -4.373, 13.901], [-5.174, 7.312, 14.066], [-6.935, 3.204, 13.98], [-8.848, -0.757, 13.9], [-9.038, 1.745, 13.177], [-8.322, -5.901, 13.221], [-2.081, -1.468, 13.16], [-7.148, 5.753, 13.177], [-2.799, 6.153, 13.223], [-4.621, 2.112, 13.177], [-6.449, -1.854, 13.223], [-6.704, 0.667, 12.288], [-9.248, 4.271, 12.288], [-3.006, 8.676, 12.288], [-4.855, 4.672, 12.288], [-8.554, -3.337, 12.288], [-2.312, 1.068, 12.288], [-4.161, -2.936, 12.288], [-4.393, -0.4, 11.386], [-6.936, 3.204, 11.386], [-8.785, -0.801, 11.386], [-2.543, 3.604, 11.386], [-6.242, -4.405, 11.386], [-8.092, -8.409, 11.386], [-5.086, 7.208, 11.386], [-2.081, -1.468, 10.406], [-4.624, 2.136, 10.406], [-6.473, -1.869, 10.406], [-8.323, -5.873, 10.406], [-7.167, 5.74, 10.406], [-9.016, 1.735, 10.406], [-2.774, 6.14, 10.406], [-3.006, 8.676, 9.529], [-2.312, 1.068, 9.529], [-4.161, -2.936, 9.529], [-9.248, 4.271, 9.529], [-4.855, 4.672, 9.529], [-6.704, 0.667, 9.529], [-8.554, -3.337, 9.529], [-8.785, -0.801, 8.497], [0.0, 0.0, 8.497], [-5.086, 7.208, 8.497], [-6.936, 3.204, 8.497], [-2.543, 3.604, 8.497], [-4.393, -0.4, 8.497], [-6.242, -4.405, 8.497], [-6.473, -1.869, 7.778], [-9.016, 1.735, 7.778], [-2.774, 6.14, 7.778], [-4.624, 2.136, 7.778], [-8.323, -5.873, 7.778], [-2.081, -1.468, 7.778], [-7.167, 5.74, 7.778], [-4.161, -2.936, 7.042], [-6.704, 0.667, 7.042], [-8.554, -3.337, 7.042], [-2.312, 1.068, 7.042], [-9.248, 4.271, 7.042], [-3.006, 8.676, 7.042], [-4.855, 4.672, 7.042]]}}, {"contact_thickness": "10 planes", "contact_strains": [-0.0079, -0.0079], "area_A2": 117.94, "weight": 0.5, "values": {"electron_barrier_eV": 0.705, "hole_barrier_eV": 1.242, "work_function_of_slab_underside_eV": 4.128, "vacuum_level_change_on_adding_sheet_eV": 0.9, "rigid_work_of_separation_J_per_m2": 1.401, "spacing_between_outer_planes_A": 2.128}, "largest_force_eV_per_A": 0.014, "structure_from_learned_potential": {"cell_A": [[-3.237, 11.212, 0.0], [-8.092, -8.409, 0.0], [0.0, 0.0, 27.3]], "symbols": ["Mo", "S", "Se", "Mo", "S", "Se", "Mo", "S", "Se", "Mo", "S", "Se", "Mo", "S", "Se", "Mo", "S", "Se", "Mo", "S", "Se", "Mo", "S", "Se", "Mo", "S", "Se", "Mo", "S", "Se", "Mo", "S", "Se", "Mo", "S", "Se", "Mo", "S", "Se", "Mo", "Mo", "Mo", "Mo", "Mo", "Mo", "Mo", "Mo", "Mo", "Mo", "Mo", "Mo", "Mo", "Mo", "Mo", "Mo", "Mo", "Mo", "Mo", "Mo", "Mo", "Mo", "Mo", "Mo", "Mo", "Mo", "Mo", "Mo", "Mo", "Mo", "Mo", "Mo", "Mo", "Mo", "Mo", "Mo", "Mo", "Mo", "Mo", "Mo", "Mo", "Mo", "Mo", "Mo", "Mo", "Mo", "Mo", "Mo", "Mo", "Mo", "Mo", "Mo", "Mo", "Mo", "Mo", "Mo", "Mo", "Mo", "Mo", "Mo", "Mo", "Mo", "Mo", "Mo", "Mo", "Mo", "Mo", "Mo", "Mo", "Mo"], "positions_A": [[-16.7, -4.274, 18.789], [-16.75, -2.352, 20.228], [-16.56, -2.452, 17.03], [-18.308, -1.449, 18.587], [-18.327, 0.363, 20.129], [-18.199, 0.459, 16.685], [-19.902, 1.268, 18.584], [-19.902, 3.07, 20.224], [-19.908, 3.287, 17.031], [-15.043, -1.444, 18.772], [-15.07, 0.407, 20.29], [-14.986, 0.401, 17.036], [-16.659, 1.299, 18.698], [-16.634, 3.146, 20.288], [-16.628, 3.205, 17.089], [-18.261, 4.076, 18.789], [-18.272, 5.99, 20.3], [-18.272, 5.99, 17.189], [-13.416, 1.318, 18.769], [-13.382, 3.206, 20.289], [-13.427, 3.133, 17.032], [-14.995, 4.109, 18.769], [-14.931, 6.04, 20.225], [-15.112, 5.928, 17.023], [-16.618, 6.96, 18.786], [-16.626, 8.831, 20.288], [-16.684, 8.81, 17.084], [-10.214, 1.293, 18.769], [-10.228, 3.19, 20.288], [-10.178, 3.157, 17.087], [-11.814, 4.134, 18.698], [-11.792, 6.049, 20.127], [-11.771, 5.897, 16.694], [-13.369, 6.937, 18.584], [-13.371, 8.756, 20.124], [-13.511, 8.825, 16.683], [-15.018, 9.735, 18.694], [-15.036, 11.553, 20.288], [-15.077, 11.63, 17.03], [-0.003, -0.01, 14.77], [-2.487, 3.668, 14.916], [-4.382, -0.396, 14.773], [-6.321, -4.39, 14.909], [-5.092, 7.217, 14.774], [-6.936, 3.206, 14.712], [-8.759, -0.882, 14.909], [-9.008, 1.699, 14.046], [-8.327, -5.871, 14.051], [-2.081, -1.467, 14.014], [-7.201, 5.752, 14.048], [-2.773, 6.141, 14.048], [-4.598, 2.161, 14.05], [-6.473, -1.872, 14.048], [-6.704, 0.667, 13.19], [-9.248, 4.271, 13.19], [-3.006, 8.676, 13.19], [-4.855, 4.672, 13.19], [-8.554, -3.337, 13.19], [-2.312, 1.068, 13.19], [-4.161, -2.936, 13.19], [-4.393, -0.4, 12.272], [-6.936, 3.204, 12.272], [-8.785, -0.801, 12.272], [-2.543, 3.604, 12.272], [-6.242, -4.405, 12.272], [-8.092, -8.409, 12.272], [-5.086, 7.208, 12.272], [-2.081, -1.468, 11.319], [-4.624, 2.136, 11.319], [-6.473, -1.869, 11.319], [-8.323, -5.873, 11.319], [-7.167, 5.74, 11.319], [-9.016, 1.735, 11.319], [-2.774, 6.14, 11.319], [-3.006, 8.676, 10.405], [-2.312, 1.068, 10.405], [-4.161, -2.936, 10.405], [-9.248, 4.271, 10.405], [-4.855, 4.672, 10.405], [-6.704, 0.667, 10.405], [-8.554, -3.337, 10.405], [-8.785, -0.801, 9.479], [0.0, 0.0, 9.479], [-5.086, 7.208, 9.479], [-6.936, 3.204, 9.479], [-2.543, 3.604, 9.479], [-4.393, -0.4, 9.479], [-6.242, -4.405, 9.479], [-6.473, -1.869, 8.46], [-9.016, 1.735, 8.46], [-2.774, 6.14, 8.46], [-4.624, 2.136, 8.46], [-8.323, -5.873, 8.46], [-2.081, -1.468, 8.46], [-7.167, 5.74, 8.46], [-4.161, -2.936, 7.712], [-6.704, 0.667, 7.712], [-8.554, -3.337, 7.712], [-2.312, 1.068, 7.712], [-9.248, 4.271, 7.712], [-3.006, 8.676, 7.712], [-4.855, 4.672, 7.712], [-5.086, 7.208, 7.0], [-4.393, -0.4, 7.0], [-6.242, -4.405, 7.0], [-3.237, 11.212, 7.0], [-6.936, 3.204, 7.0], [-8.785, -0.801, 7.0], [-2.543, 3.604, 7.0]]}, "structure_after_dft": {"cell_A": [[-3.237, 11.212, 0.0], [-8.092, -8.409, 0.0], [0.0, 0.0, 27.3]], "symbols": ["Mo", "S", "Se", "Mo", "S", "Se", "Mo", "S", "Se", "Mo", "S", "Se", "Mo", "S", "Se", "Mo", "S", "Se", "Mo", "S", "Se", "Mo", "S", "Se", "Mo", "S", "Se", "Mo", "S", "Se", "Mo", "S", "Se", "Mo", "S", "Se", "Mo", "S", "Se", "Mo", "Mo", "Mo", "Mo", "Mo", "Mo", "Mo", "Mo", "Mo", "Mo", "Mo", "Mo", "Mo", "Mo", "Mo", "Mo", "Mo", "Mo", "Mo", "Mo", "Mo", "Mo", "Mo", "Mo", "Mo", "Mo", "Mo", "Mo", "Mo", "Mo", "Mo", "Mo", "Mo", "Mo", "Mo", "Mo", "Mo", "Mo", "Mo", "Mo", "Mo", "Mo", "Mo", "Mo", "Mo", "Mo", "Mo", "Mo", "Mo", "Mo", "Mo", "Mo", "Mo", "Mo", "Mo", "Mo", "Mo", "Mo", "Mo", "Mo", "Mo", "Mo", "Mo", "Mo", "Mo", "Mo", "Mo", "Mo", "Mo", "Mo"], "positions_A": [[-16.679, -4.264, 18.778], [-16.712, -2.354, 20.221], [-16.531, -2.477, 16.98], [-18.269, -1.468, 18.593], [-18.318, 0.366, 20.123], [-18.206, 0.451, 16.779], [-19.905, 1.307, 18.594], [-19.92, 3.1, 20.223], [-19.901, 3.315, 16.989], [-15.045, -1.45, 18.734], [-15.043, 0.403, 20.24], [-14.988, 0.397, 16.935], [-16.653, 1.285, 18.693], [-16.629, 3.147, 20.25], [-16.654, 3.206, 17.062], [-18.282, 4.084, 18.782], [-18.271, 5.989, 20.293], [-18.274, 5.984, 17.165], [-13.417, 1.315, 18.71], [-13.393, 3.182, 20.237], [-13.427, 3.132, 16.929], [-14.996, 4.111, 18.732], [-14.948, 6.004, 20.219], [-15.149, 5.907, 16.972], [-16.617, 6.93, 18.775], [-16.632, 8.826, 20.249], [-16.674, 8.78, 17.056], [-10.208, 1.288, 18.736], [-10.225, 3.186, 20.249], [-10.159, 3.172, 17.06], [-11.825, 4.135, 18.69], [-11.788, 6.036, 20.119], [-11.771, 5.9, 16.778], [-13.406, 6.91, 18.591], [-13.381, 8.754, 20.121], [-13.505, 8.816, 16.778], [-15.01, 9.736, 18.692], [-15.051, 11.573, 20.24], [-15.073, 11.624, 16.938], [-0.036, -0.024, 14.806], [-2.5, 3.665, 14.894], [-4.352, -0.418, 14.808], [-6.313, -4.4, 14.886], [-5.089, 7.251, 14.81], [-6.935, 3.208, 14.704], [-8.757, -0.865, 14.881], [-9.021, 1.708, 14.059], [-8.324, -5.874, 14.067], [-2.08, -1.469, 13.986], [-7.188, 5.757, 14.06], [-2.776, 6.14, 14.066], [-4.597, 2.147, 14.062], [-6.473, -1.868, 14.066], [-6.704, 0.667, 13.196], [-9.248, 4.271, 13.196], [-3.006, 8.676, 13.196], [-4.855, 4.672, 13.196], [-8.554, -3.337, 13.196], [-2.312, 1.068, 13.196], [-4.161, -2.936, 13.196], [-4.393, -0.4, 12.255], [-6.936, 3.204, 12.255], [-8.785, -0.801, 12.255], [-2.543, 3.604, 12.255], [-6.242, -4.405, 12.255], [-8.092, -8.409, 12.255], [-5.086, 7.208, 12.255], [-2.081, -1.468, 11.369], [-4.624, 2.136, 11.369], [-6.473, -1.869, 11.369], [-8.323, -5.873, 11.369], [-7.167, 5.74, 11.369], [-9.016, 1.735, 11.369], [-2.774, 6.14, 11.369], [-3.006, 8.676, 10.393], [-2.312, 1.068, 10.393], [-4.161, -2.936, 10.393], [-9.248, 4.271, 10.393], [-4.855, 4.672, 10.393], [-6.704, 0.667, 10.393], [-8.554, -3.337, 10.393], [-8.785, -0.801, 9.51], [0.0, 0.0, 9.51], [-5.086, 7.208, 9.51], [-6.936, 3.204, 9.51], [-2.543, 3.604, 9.51], [-4.393, -0.4, 9.51], [-6.242, -4.405, 9.51], [-6.473, -1.869, 8.502], [-9.016, 1.735, 8.502], [-2.774, 6.14, 8.502], [-4.624, 2.136, 8.502], [-8.323, -5.873, 8.502], [-2.081, -1.468, 8.502], [-7.167, 5.74, 8.502], [-4.161, -2.936, 7.757], [-6.704, 0.667, 7.757], [-8.554, -3.337, 7.757], [-2.312, 1.068, 7.757], [-9.248, 4.271, 7.757], [-3.006, 8.676, 7.757], [-4.855, 4.672, 7.757], [-5.086, 7.208, 7.033], [-4.393, -0.4, 7.033], [-6.242, -4.405, 7.033], [-3.237, 11.212, 7.033], [-6.936, 3.204, 7.033], [-8.785, -0.801, 7.033], [-2.543, 3.604, 7.033]]}}], "notes_on_the_results": {"notes": ["the sheet is polar, so its ionisation energy and affinity are those of the side that faces the contact; on the free sheet's far side the vacuum level differs from that side's by +0.74 eV, in r²SCAN", "the sheet is chemically bound, by over 1 J/m², so mixed states may lie in its gap, and the barriers only say where the free sheet's edges would lie"]}, "run_times": ["starting structure from the learned potential PET-MAD, 2 runs (102 to 109 atoms): 71 to 85 s each on 16 vCPUs (AMD EPYC).", "r²SCAN+rVV10 relaxation in our DFT code, 2 runs (102 to 109 atoms): 406 to 500 s each on 60 vCPUs (AMD EPYC).", "r²SCAN+rVV10 single point in our DFT code, 2 runs (102 to 109 atoms): 185 to 197 s each on 60 vCPUs (AMD EPYC, Intel Xeon).", "r²SCAN+rVV10 single points on the whole and its two parts in our DFT code, 2 runs (102 to 109 atoms): 200 to 251 s each on 60 vCPUs (Intel Xeon)."]}